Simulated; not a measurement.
{"material": "C49-TiSi₂ on InAs(110)", "family": "semiconductors under one contact", "design": {"semiconductor": "InAs", "face": "(110)", "contact": "C49-TiSi2"}, "name": "C49-TiSi₂ on InAs(110)", "semiconductor": "InAs", "semiconductor_face": "(110)", "contact": "C49-TiSi2", "contact_structure": "C49", "contact_space_group": "Cmcm", "spin": "none, so any magnetic order is left out", "terminating_element": null, "segregated_element": null, "method": "Periodic cells of alternating semiconductor and contact, each with two interfaces and its own orientation of the contact, which takes the strain. The learned potential PET-MAD chose each cell's endings and arrangement. Our DFT code then relaxed all but the semiconductor's middle in r²SCAN (PAW, 480 eV). A barrier joins r²SCAN's Fermi level to the bulk's HSE06 band edges through the electrostatic potential in that middle, with spin–orbit coupling in the valence edge. It and the interface energy are means of the cell's two interfaces. The interface energy is against the bulk semiconductor and the strained contact, whose strain energy is the learned potential's, at the chemical potentials given, which are in the middle of any range that is left free, and against the pure element for any added atoms. That with no reservoir has each cell at the potentials that favour it least, of those that the two crystals allow. A relaxation has settled once its forces are under 0.12 eV/Å and the next step promises under 0.03 eV, or once they are under 0.35 eV/Å and two steps have gained under 0.03 eV.", "check_against_measurements": {"summary": "The calculated electron barriers were compared with 84 published values, for cleanly laid metals and a few silicides on 16 semiconductors, and their difference between two semiconductors under one contact was 0.42 eV off (root mean square), or 0.38 eV without two partly finished cases. Diamond, SiC, GaN and ZnO were then set aside, as their barriers had been 0.6 to 1.2 eV off in separate checks of changing the contact, and on the other eleven it was 0.30 eV off, against 0.58 eV for predicting none, with barriers that were 0.16 eV too low on average, and nearly 0.4 eV on ZnS, ZnTe and CdTe. The difference between two contacts on one III–V crystal was worse than predicting none, and so was that between two nitrides or other such compounds on Si or Ge. On Ge, counting a later comparison, six of the seven contacts that were calculated under 0.35 eV measure 0.49 to 0.60. The ordered alloys, InAs, GaSb, AlSb, AlP, BP, BAs, BeTe, CdSe, the polar faces of CdS, compound contacts on any of these but Si and Ge, hole barriers, interface energies and the effect of changing the face are unchecked.", "properties": {"electron barrier": {"bar": "missed, with an error in a change of 0.42 eV, against a bar of 0.40 and 1.50 for predicting no change, once two partly finished cases are counted", "least_change_taken_as_resolved": "0.45 eV"}}, "failed": {"a barrier's change between two contacts on one III–V crystal": "an error in a change of 0.22 eV, against a bar of 0.40 and 0.17 for predicting no change", "a barrier's change between two nitrides or other such compounds on Si or Ge": "an error in a change of 0.36 eV, against a bar of 0.40 and 0.26 for predicting no change"}}, "notes": ["arsenic's chemical potential is against its layers as r²SCAN relaxed them, which lie much further apart than in grey arsenic", "every interface is clean and at 0 K; the search lets the outer 3 to 4 Å of each crystal mix, which for a reactive metal can take up most or all of the contact, as that may be only 11 Å thick", "the search is short and can miss the lowest arrangement, and the barriers have no image lowering or band bending", "the k-mesh is shifted to leave out the zone's centre, so states at a band's very edge aren't sampled; a negative barrier means that the Fermi level lies in the band, and its size is rough", "VASP supplied the band edges' small steps from the k-mesh to the true extrema, and the spin–orbit shift"], "caution": "Some of these results are doubtful; see the notes after them.", "electron_barrier_eV": -0.38, "hole_barrier_eV": 0.63, "hse06_band_gap_eV": 0.25, "interface_energy_J_per_m2": 0.67, "interface_energy_with_no_reservoir_J_per_m2": 1.42, "values_are": "means over the cells", "cells_without_a_result": 0, "barrier_standard_error_eV": 0.08, "barrier_standard_error_is": "from the 0.14 eV by which such a contact's cells usually scatter", "chemical_potentials_against_the_elements_eV": {"In": -0.39, "As": -0.39, "Ti": -0.83, "Si": -0.41}, "cells": [{"contact_face": "(010)", "contact_strains_percent": [4.9, -0.0], "area_angstrom2": 79.1, "formula": "As41In34Si60Ti36", "electron_barrier_eV": -0.24, "hole_barrier_eV": 0.49, "interface_energy_J_per_m2": 0.56, "k_mesh": [4, 4, 1], "largest_force_eV_per_angstrom": 0.112, "relaxation_settled": true, "thickest_mixed_layer_angstrom": 0.0, "contact_atoms": 96, "contact_atoms_over_3.6_angstrom_from_the_semiconductors": 60, "structure_from_the_learned_potential": {"lattice_angstrom": [[4.319, 6.108, 0.0], [-8.638, 6.108, 0.0], [-0.153, 0.62, 44.644]], "species": ["Si", "Si", "Si", "Si", "Si", "Si", "Si", "Si", "Si", "Si", "Si", "Si", "Ti", "Ti", "Ti", "Ti", "Ti", "Ti", "As", "As", "As", "As", "As", "As", "As", "In", "In", "In", "In", "As", "As", "In", "As", "In", "In", "As", "In", "As", "In", "As", "In", "As", "In", "As", "In", "As", "In", "As", "In", "As", "In", "As", "In", "As", "In", "As", "In", "As", "In", "As", "In", "As", "In", "As", "In", "As", "In", "As", "In", "As", "In", "In", "As", "As", "As", "In", "In", "In", "As", "As", "As", "In", "In", "In", "As", "As", "In", "In", "As", "As", "As", "As", "As", "Ti", "Ti", "Ti", "Ti", "Ti", "Ti", "Si", "Si", "Si", "Si", "Si", "Si", "Si", "Si", "Si", "Si", "Si", "Si", "Ti", "Ti", "Ti", "Ti", "Ti", "Ti", "Si", "Si", "Si", "Si", "Si", "Si", "Si", "Si", "Si", "Si", "Si", "Si", "Ti", "Ti", "Ti", "Ti", "Ti", "Ti", "Si", "Si", "Si", "Si", "Si", "Si", "Si", "Si", "Si", "Si", "Si", "Si", "Ti", "Ti", "Ti", "Ti", "Ti", "Ti", "Si", "Si", "Si", "Si", "Si", "Si", "Si", "Si", "Si", "Si", "Si", "Si", "Ti", "Ti", "Ti", "Ti", "Ti", "Ti"], "cartesian_positions_angstrom": [[-4.839, 7.724, -14.365], [-1.956, 5.678, -14.361], [0.915, 3.659, -14.36], [-2.686, 10.766, -14.362], [0.2, 8.741, -14.351], [3.071, 6.706, -14.338], [-2.323, 8.221, -14.324], [-5.204, 10.27, -14.326], [-4.475, 5.171, -14.322], [0.564, 6.202, -14.312], [-7.364, 7.212, -14.301], [-1.61, 3.148, -14.281], [-3.366, 6.69, -12.377], [-6.288, 8.791, -12.363], [-1.245, 9.728, -12.367], [-4.152, 11.771, -12.36], [-0.478, 4.715, -12.357], [1.6, 7.701, -12.324], [-5.929, 6.198, -11.539], [-0.886, 7.215, -11.545], [-3.797, 9.193, -11.491], [-0.136, 2.143, -11.457], [1.992, 5.16, -11.445], [-3.048, 4.14, -11.352], [-4.817, 4.997, -9.734], [-1.144, 3.45, -9.297], [-5.728, 9.899, -9.283], [-2.642, 9.591, -9.118], [-0.017, 5.858, -7.788], [-6.582, 7.804, -7.702], [2.14, 7.629, -7.671], [-4.353, 12.111, -7.644], [-2.104, 7.591, -7.533], [-4.408, 6.36, -7.34], [-2.16, 9.162, -5.399], [-4.319, 4.581, -5.399], [-6.478, 9.162, -5.399], [-4.319, 10.689, -5.399], [-2.16, 3.054, -5.399], [0.0, 4.581, -5.399], [-4.319, 6.108, -3.239], [-2.16, 7.635, -3.239], [-8.638, 6.108, -3.239], [-6.478, 7.635, -3.239], [0.0, 6.108, -3.239], [-2.16, 1.527, -3.239], [-2.16, 9.162, -1.08], [-4.319, 4.581, -1.08], [-6.478, 9.162, -1.08], [-4.319, 10.689, -1.08], [-2.16, 3.054, -1.08], [0.0, 4.581, -1.08], [-4.319, 6.108, 1.08], [-2.16, 7.635, 1.08], [-8.638, 6.108, 1.08], [-6.478, 7.635, 1.08], [0.0, 6.108, 1.08], [-2.16, 1.527, 1.08], [-2.16, 9.162, 3.239], [-4.319, 4.581, 3.239], [-6.478, 9.162, 3.239], [-4.319, 10.689, 3.239], [-2.16, 3.054, 3.239], [0.0, 4.581, 3.239], [-4.319, 6.108, 5.399], [-2.16, 7.635, 5.399], [-8.638, 6.108, 5.399], [-6.478, 7.635, 5.399], [0.0, 6.108, 5.399], [-2.16, 1.527, 5.399], [-2.192, 3.082, 7.508], [-2.182, 9.206, 7.533], [-4.351, 10.707, 7.554], [-4.339, 4.615, 7.578], [0.01, 4.556, 7.578], [-6.456, 9.112, 7.589], [-0.0, 0.118, 9.623], [-0.002, 6.22, 9.635], [-2.201, 1.625, 9.705], [-2.217, 7.648, 9.712], [-6.346, 7.491, 9.767], [-4.163, 5.785, 9.98], [-2.851, 3.534, 11.483], [1.907, 3.172, 11.629], [-0.359, 4.57, 11.694], [-4.51, 10.755, 11.722], [-2.53, 8.992, 11.926], [0.068, 0.229, 13.769], [-2.821, 2.248, 13.91], [-3.492, 7.303, 13.952], [-5.745, 4.283, 13.993], [-0.693, 5.324, 14.01], [2.19, 3.213, 14.258], [-3.204, 4.742, 14.902], [-1.031, 7.888, 14.921], [-5.919, 6.869, 14.926], [-0.339, 2.852, 14.94], [1.707, 5.757, 14.948], [-3.911, 9.709, 14.951], [-7.152, 5.286, 16.83], [-1.401, 1.211, 16.835], [-2.11, 6.302, 16.884], [-4.268, 3.254, 16.884], [3.292, 4.788, 16.879], [1.123, 1.714, 16.89], [0.75, 4.278, 16.911], [-4.972, 8.325, 16.917], [-4.617, 5.789, 16.919], [0.393, 6.822, 16.927], [-1.761, 3.767, 16.929], [-2.461, 8.841, 16.942], [-2.833, 2.226, 18.88], [-0.683, 5.29, 18.901], [-5.711, 4.272, 18.877], [-3.545, 7.303, 18.9], [0.042, 0.188, 18.864], [2.2, 3.24, 18.874], [-3.195, 4.768, 19.501], [-1.037, 7.831, 19.5], [-6.079, 6.808, 19.487], [-3.916, 9.86, 19.483], [-0.318, 2.734, 19.486], [1.843, 5.788, 19.486], [-4.276, 3.246, 21.019], [-2.115, 6.299, 21.021], [-7.158, 5.282, 21.003], [-4.996, 8.335, 21.007], [-1.394, 1.206, 21.004], [0.764, 4.261, 21.008], [-4.639, 5.788, 21.632], [-2.477, 8.847, 21.63], [1.122, 1.716, 21.627], [3.282, 4.77, 21.628], [-1.756, 3.75, 21.631], [0.406, 6.808, 21.631], [-5.714, 4.265, 23.582], [-3.555, 7.319, 23.58], [0.044, 0.192, 23.58], [2.204, 3.247, 23.58], [-2.834, 2.229, 23.582], [-0.674, 5.282, 23.58], [-3.193, 4.775, 23.637], [-1.034, 7.83, 23.635], [-6.074, 6.812, 23.634], [-3.914, 9.866, 23.635], [-0.314, 2.738, 23.633], [1.846, 5.793, 23.634], [-4.275, 3.244, 25.585], [-2.113, 6.302, 25.584], [-7.154, 5.284, 25.585], [-4.996, 8.335, 25.584], [-1.394, 1.213, 25.585], [0.762, 4.263, 25.585], [-4.637, 5.791, 26.207], [-2.477, 8.845, 26.207], [1.12, 1.721, 26.208], [3.28, 4.774, 26.205], [-1.756, 3.755, 26.211], [0.402, 6.809, 26.208], [-5.715, 4.263, 27.727], [-3.554, 7.316, 27.726], [0.042, 0.194, 27.724], [2.198, 3.248, 27.724], [-2.836, 2.228, 27.728], [-0.674, 5.282, 27.731], [-6.076, 6.808, 28.336], [-3.921, 9.862, 28.318], [-0.323, 2.738, 28.348], [1.848, 5.795, 28.323], [-3.193, 4.769, 28.32], [-1.034, 7.827, 28.34]]}, "structure_relaxed_in_r2scan": {"lattice_angstrom": [[4.319, 6.108, 0.0], [-8.638, 6.108, 0.0], [-0.172, 0.615, 44.641]], "species": ["Si", "Si", "Si", "Si", "Si", "Si", "Si", "Si", "Si", "Si", "Si", "Si", "Ti", "Ti", "Ti", "Ti", "Ti", "Ti", "As", "As", "As", "As", "As", "As", "As", "In", "In", "In", "In", "As", "As", "In", "As", "In", "In", "As", "In", "As", "In", "As", "In", "As", "In", "As", "In", "As", "In", "As", "In", "As", "In", "As", "In", "As", "In", "As", "In", "As", "In", "As", "In", "As", "In", "As", "In", "As", "In", "As", "In", "As", "In", "In", "As", "As", "As", "In", "In", "In", "As", "As", "As", "In", "In", "In", "As", "As", "In", "In", "As", "As", "As", "As", "As", "Ti", "Ti", "Ti", "Ti", "Ti", "Ti", "Si", "Si", "Si", "Si", "Si", "Si", "Si", "Si", "Si", "Si", "Si", "Si", "Ti", "Ti", "Ti", "Ti", "Ti", "Ti", "Si", "Si", "Si", "Si", "Si", "Si", "Si", "Si", "Si", "Si", "Si", "Si", "Ti", "Ti", "Ti", "Ti", "Ti", "Ti", "Si", "Si", "Si", "Si", "Si", "Si", "Si", "Si", "Si", "Si", "Si", "Si", "Ti", "Ti", "Ti", "Ti", "Ti", "Ti", "Si", "Si", "Si", "Si", "Si", "Si", "Si", "Si", "Si", "Si", "Si", "Si", "Ti", "Ti", "Ti", "Ti", "Ti", "Ti"], "cartesian_positions_angstrom": [[-4.818, 7.718, -14.348], [-1.945, 5.688, -14.35], [0.93, 3.658, -14.358], [-2.663, 10.765, -14.341], [0.216, 8.741, -14.344], [3.091, 6.713, -14.342], [-2.3, 8.219, -14.315], [-5.189, 10.274, -14.338], [-4.457, 5.174, -14.323], [0.584, 6.203, -14.321], [-7.352, 7.209, -14.312], [-1.588, 3.153, -14.308], [-3.364, 6.685, -12.377], [-6.281, 8.795, -12.346], [-1.2, 9.732, -12.357], [-4.124, 11.792, -12.356], [-0.47, 4.721, -12.378], [1.63, 7.717, -12.342], [-5.904, 6.189, -11.512], [-0.851, 7.209, -11.503], [-3.804, 9.246, -11.482], [-0.126, 2.166, -11.438], [2.02, 5.167, -11.561], [-2.986, 4.136, -11.416], [-4.874, 4.917, -9.732], [-1.152, 3.45, -9.304], [-5.787, 9.993, -9.267], [-2.687, 9.576, -9.092], [-0.016, 5.848, -7.843], [-6.568, 7.812, -7.695], [2.115, 7.65, -7.665], [-4.363, 12.142, -7.659], [-2.13, 7.561, -7.514], [-4.432, 6.311, -7.394], [-2.16, 9.162, -5.399], [-4.319, 4.581, -5.399], [-6.478, 9.162, -5.399], [-4.319, 10.689, -5.399], [-2.16, 3.054, -5.399], [0.0, 4.581, -5.399], [-4.319, 6.108, -3.239], [-2.16, 7.635, -3.239], [-8.638, 6.108, -3.239], [-6.478, 7.635, -3.239], [0.0, 6.108, -3.239], [-2.16, 1.527, -3.239], [-2.16, 9.162, -1.08], [-4.319, 4.581, -1.08], [-6.478, 9.162, -1.08], [-4.319, 10.689, -1.08], [-2.16, 3.054, -1.08], [0.0, 4.581, -1.08], [-4.319, 6.108, 1.08], [-2.16, 7.635, 1.08], [-8.638, 6.108, 1.08], [-6.478, 7.635, 1.08], [0.0, 6.108, 1.08], [-2.16, 1.527, 1.08], [-2.16, 9.162, 3.239], [-4.319, 4.581, 3.239], [-6.478, 9.162, 3.239], [-4.319, 10.689, 3.239], [-2.16, 3.054, 3.239], [0.0, 4.581, 3.239], [-4.319, 6.108, 5.399], [-2.16, 7.635, 5.399], [-8.638, 6.108, 5.399], [-6.478, 7.635, 5.399], [0.0, 6.108, 5.399], [-2.16, 1.527, 5.399], [-2.197, 3.073, 7.517], [-2.173, 9.205, 7.539], [-4.347, 10.705, 7.542], [-4.336, 4.618, 7.561], [0.008, 4.561, 7.574], [-6.459, 9.112, 7.596], [0.022, 0.115, 9.62], [0.001, 6.232, 9.643], [-2.179, 1.616, 9.697], [-2.21, 7.656, 9.696], [-6.323, 7.497, 9.748], [-4.138, 5.766, 9.992], [-2.858, 3.519, 11.479], [1.922, 3.188, 11.615], [-0.369, 4.572, 11.681], [-4.476, 10.75, 11.705], [-2.516, 8.975, 11.951], [0.026, 0.219, 13.794], [-2.798, 2.272, 13.917], [-3.491, 7.308, 13.959], [-5.754, 4.281, 14.032], [-0.673, 5.31, 14.016], [2.179, 3.209, 14.243], [-3.173, 4.77, 14.914], [-1.049, 7.883, 14.917], [-5.937, 6.891, 14.922], [-0.314, 2.856, 14.977], [1.704, 5.738, 14.974], [-3.934, 9.71, 14.983], [-7.165, 5.277, 16.855], [-1.411, 1.201, 16.862], [-2.115, 6.303, 16.89], [-4.268, 3.253, 16.896], [3.282, 4.788, 16.9], [1.12, 1.707, 16.911], [0.748, 4.273, 16.943], [-4.979, 8.318, 16.931], [-4.622, 5.784, 16.908], [0.39, 6.818, 16.923], [-1.77, 3.761, 16.938], [-2.469, 8.839, 16.935], [-2.839, 2.231, 18.903], [-0.686, 5.289, 18.923], [-5.711, 4.269, 18.892], [-3.556, 7.31, 18.919], [0.045, 0.195, 18.881], [2.203, 3.24, 18.915], [-3.197, 4.774, 19.502], [-1.038, 7.831, 19.502], [-6.075, 6.808, 19.492], [-3.915, 9.864, 19.488], [-0.317, 2.738, 19.488], [1.843, 5.79, 19.489], [-4.277, 3.247, 21.034], [-2.117, 6.301, 21.044], [-7.153, 5.28, 21.025], [-4.997, 8.338, 21.034], [-1.397, 1.212, 21.024], [0.764, 4.264, 21.035], [-4.634, 5.793, 21.643], [-2.477, 8.846, 21.641], [1.121, 1.715, 21.641], [3.286, 4.778, 21.638], [-1.757, 3.757, 21.643], [0.403, 6.81, 21.643], [-5.714, 4.266, 23.598], [-3.557, 7.318, 23.598], [0.044, 0.192, 23.596], [2.202, 3.247, 23.594], [-2.836, 2.229, 23.597], [-0.675, 5.283, 23.598], [-3.195, 4.773, 23.628], [-1.036, 7.828, 23.631], [-6.076, 6.811, 23.627], [-3.917, 9.863, 23.625], [-0.316, 2.737, 23.628], [1.844, 5.792, 23.626], [-4.274, 3.251, 25.582], [-2.119, 6.297, 25.581], [-7.156, 5.281, 25.582], [-4.996, 8.339, 25.582], [-1.395, 1.21, 25.58], [0.766, 4.266, 25.58], [-4.636, 5.793, 26.192], [-2.474, 8.844, 26.19], [1.121, 1.72, 26.193], [3.282, 4.776, 26.19], [-1.752, 3.755, 26.189], [0.404, 6.811, 26.186], [-5.716, 4.264, 27.732], [-3.554, 7.318, 27.735], [0.045, 0.192, 27.735], [2.204, 3.248, 27.73], [-2.835, 2.23, 27.727], [-0.676, 5.286, 27.728], [-6.074, 6.809, 28.326], [-3.914, 9.862, 28.317], [-0.318, 2.741, 28.326], [1.847, 5.796, 28.318], [-3.194, 4.771, 28.318], [-1.035, 7.833, 28.312]]}}, {"contact_face": "(010)", "contact_strains_percent": [6.0, -1.1], "area_angstrom2": 79.1, "formula": "As38In33Si48Ti32", "electron_barrier_eV": -0.51, "hole_barrier_eV": 0.76, "interface_energy_J_per_m2": 0.68, "rough_electron_barriers_at_the_semiconductors_upper_and_lower_faces_from_the_field_in_its_middle_eV": [-0.7, -0.32], "depth_of_the_deepest_atom_whose_bonding_differs_from_the_bulks_angstrom": 4.5, "k_mesh": [4, 4, 1], "largest_force_eV_per_angstrom": 0.07, "relaxation_settled": true, "thickest_mixed_layer_angstrom": 1.9, "contact_atoms": 80, "contact_atoms_over_3.6_angstrom_from_the_semiconductors": 48, "structure_from_the_learned_potential": {"lattice_angstrom": [[4.319, 6.108, 0.0], [-8.638, 6.108, 0.0], [0.851, -1.559, 40.049]], "species": ["Si", "Si", "Si", "Si", "Si", "Si", "Si", "Si", "Si", "Si", "Si", "Si", "Ti", "Ti", "Ti", "Ti", "Ti", "Ti", "As", "As", "As", "As", "As", "As", "Ti", "In", "As", "In", "In", "As", "As", "In", "In", "As", "In", "In", "As", "In", "As", "In", "As", "In", "As", "In", "As", "In", "As", "In", "As", "In", "As", "In", "As", "In", "As", "In", "As", "In", "As", "In", "As", "In", "As", "In", "As", "In", "As", "In", "As", "In", "As", "In", "In", "As", "As", "In", "As", "In", "As", "In", "As", "As", "In", "As", "In", "In", "Ti", "As", "In", "As", "As", "Ti", "Ti", "Ti", "Ti", "Ti", "Ti", "Si", "Si", "Si", "Si", "Si", "Si", "Si", "Si", "Si", "Si", "Si", "Si", "Ti", "Ti", "Ti", "Ti", "Ti", "Ti", "Si", "Si", "Si", "Si", "Si", "Si", "Si", "Si", "Si", "Si", "Si", "Si", "Ti", "Ti", "Ti", "Ti", "Ti", "Ti", "Si", "Si", "Si", "Si", "Si", "Si", "Si", "Si", "Si", "Si", "Si", "Si", "Ti", "Ti", "Ti", "Ti", "Ti", "Ti"], "cartesian_positions_angstrom": [[-6.633, 5.278, -14.456], [-0.873, 1.202, -14.44], [-4.471, 8.343, -14.44], [-6.994, 7.822, -14.431], [-4.831, 10.878, -14.432], [-3.761, 3.249, -14.422], [1.276, 4.264, -14.416], [-4.112, 5.8, -14.417], [-1.958, 8.85, -14.42], [-1.239, 3.757, -14.403], [0.918, 6.803, -14.39], [-1.596, 6.304, -14.385], [-8.049, 6.267, -12.47], [-5.225, 4.291, -12.47], [-3.096, 7.381, -12.454], [-5.901, 9.339, -12.446], [-2.295, 2.206, -12.439], [-0.114, 5.251, -12.375], [0.216, 2.654, -11.696], [2.41, 5.787, -11.673], [-5.545, 6.812, -11.681], [-3.404, 9.852, -11.5], [-2.803, 4.79, -11.451], [-0.51, 7.931, -11.365], [-1.669, 6.356, -9.863], [-1.728, 2.901, -9.66], [0.192, 4.812, -9.531], [-1.595, 9.816, -9.392], [-5.646, 9.961, -9.394], [-6.536, 7.764, -7.741], [-2.353, 7.61, -7.731], [-4.287, 12.028, -7.719], [-4.661, 5.904, -7.714], [-2.052, 1.52, -7.477], [0.018, 6.322, -7.33], [-2.16, 9.162, -5.399], [-4.319, 4.581, -5.399], [-6.478, 9.162, -5.399], [-4.319, 10.689, -5.399], [-2.16, 3.054, -5.399], [0.0, 4.581, -5.399], [-4.319, 6.108, -3.239], [-2.16, 7.635, -3.239], [-8.638, 6.108, -3.239], [-6.478, 7.635, -3.239], [0.0, 6.108, -3.239], [-2.16, 1.527, -3.239], [-2.16, 9.162, -1.08], [-4.319, 4.581, -1.08], [-6.478, 9.162, -1.08], [-4.319, 10.689, -1.08], [-2.16, 3.054, -1.08], [0.0, 4.581, -1.08], [-4.319, 6.108, 1.08], [-2.16, 7.635, 1.08], [-8.638, 6.108, 1.08], [-6.478, 7.635, 1.08], [0.0, 6.108, 1.08], [-2.16, 1.527, 1.08], [-2.16, 9.162, 3.239], [-4.319, 4.581, 3.239], [-6.478, 9.162, 3.239], [-4.319, 10.689, 3.239], [-2.16, 3.054, 3.239], [0.0, 4.581, 3.239], [-4.319, 6.108, 5.399], [-2.16, 7.635, 5.399], [-8.638, 6.108, 5.399], [-6.478, 7.635, 5.399], [0.0, 6.108, 5.399], [-2.16, 1.527, 5.399], [2.17, 3.195, 7.404], [-2.109, 9.183, 7.525], [-0.08, 4.502, 7.554], [-4.255, 10.719, 7.567], [-2.228, 2.952, 7.601], [-4.304, 4.616, 7.654], [0.102, 0.155, 9.62], [-2.063, 7.598, 9.63], [-4.36, 6.331, 9.672], [-6.455, 7.981, 9.707], [2.039, 7.46, 9.733], [-0.084, 5.847, 9.797], [-3.186, 10.874, 11.715], [-2.804, 2.771, 11.952], [-1.558, 8.715, 11.972], [-6.513, 7.121, 12.052], [-0.824, 4.708, 12.17], [-5.766, 10.124, 12.199], [-4.01, 6.57, 12.476], [-0.178, 1.83, 12.559], [-2.199, 5.751, 14.16], [0.691, 3.722, 14.198], [-2.919, 10.828, 14.31], [-0.024, 8.797, 14.375], [2.825, 6.858, 14.375], [-5.056, 7.798, 14.459], [0.33, 6.273, 14.6], [-4.731, 5.202, 14.651], [-7.553, 7.267, 14.671], [-2.54, 8.318, 14.785], [-1.849, 3.246, 14.827], [-5.403, 10.38, 14.866], [-1.084, 7.25, 16.337], [-6.138, 6.223, 16.346], [-0.36, 2.19, 16.353], [1.719, 5.279, 16.365], [-3.308, 4.248, 16.376], [-3.966, 9.326, 16.44], [-6.512, 8.813, 16.951], [-3.617, 6.76, 16.959], [-0.768, 4.73, 16.957], [-4.349, 11.867, 16.975], [1.415, 7.805, 16.976], [-1.481, 9.798, 16.993], [0.694, 3.72, 18.928], [-5.063, 7.792, 18.934], [-2.19, 5.755, 18.937], [2.852, 6.778, 18.936], [-2.907, 10.846, 18.943], [-0.022, 8.809, 18.942], [0.329, 6.262, 18.938], [-5.425, 10.34, 18.948], [-2.542, 8.296, 18.955], [-1.822, 3.214, 18.951], [-7.58, 7.28, 18.94], [-4.709, 5.245, 18.947], [1.767, 5.242, 20.915], [-3.994, 9.314, 20.914], [-1.104, 7.273, 20.922], [-0.385, 2.19, 20.918], [-6.146, 6.264, 20.919], [-3.266, 4.226, 20.921], [-0.748, 4.733, 21.49], [-6.509, 8.809, 21.491], [-3.628, 6.77, 21.49], [1.414, 7.788, 21.489], [-4.351, 11.861, 21.487], [-1.468, 9.825, 21.486], [0.691, 3.718, 23.104], [-5.069, 7.789, 23.1], [-2.184, 5.751, 23.102], [2.851, 6.769, 23.102], [-2.91, 10.844, 23.094], [-0.023, 8.808, 23.097], [-1.821, 3.208, 23.65], [-7.594, 7.286, 23.648], [-4.704, 5.245, 23.647], [0.335, 6.257, 23.654], [-5.436, 10.332, 23.656], [-2.545, 8.297, 23.62]]}, "structure_relaxed_in_r2scan": {"lattice_angstrom": [[4.319, 6.108, 0.0], [-8.638, 6.108, 0.0], [0.868, -1.576, 40.066]], "species": ["Si", "Si", "Si", "Si", "Si", "Si", "Si", "Si", "Si", "Si", "Si", "Si", "Ti", "Ti", "Ti", "Ti", "Ti", "Ti", "As", "As", "As", "As", "As", "As", "Ti", "In", "As", "In", "In", "As", "As", "In", "In", "As", "In", "In", "As", "In", "As", "In", "As", "In", "As", "In", "As", "In", "As", "In", "As", "In", "As", "In", "As", "In", "As", "In", "As", "In", "As", "In", "As", "In", "As", "In", "As", "In", "As", "In", "As", "In", "As", "In", "In", "As", "As", "In", "As", "In", "As", "In", "As", "As", "In", "As", "In", "In", "Ti", "As", "In", "As", "As", "Ti", "Ti", "Ti", "Ti", "Ti", "Ti", "Si", "Si", "Si", "Si", "Si", "Si", "Si", "Si", "Si", "Si", "Si", "Si", "Ti", "Ti", "Ti", "Ti", "Ti", "Ti", "Si", "Si", "Si", "Si", "Si", "Si", "Si", "Si", "Si", "Si", "Si", "Si", "Ti", "Ti", "Ti", "Ti", "Ti", "Ti", "Si", "Si", "Si", "Si", "Si", "Si", "Si", "Si", "Si", "Si", "Si", "Si", "Ti", "Ti", "Ti", "Ti", "Ti", "Ti"], "cartesian_positions_angstrom": [[-6.629, 5.296, -14.446], [-0.879, 1.227, -14.429], [-4.466, 8.372, -14.433], [-7.007, 7.836, -14.413], [-4.827, 10.897, -14.417], [-3.762, 3.262, -14.399], [1.264, 4.278, -14.405], [-4.121, 5.814, -14.404], [-1.958, 8.868, -14.412], [-1.248, 3.771, -14.388], [0.903, 6.821, -14.38], [-1.606, 6.323, -14.372], [-8.06, 6.297, -12.471], [-5.242, 4.302, -12.463], [-3.1, 7.397, -12.45], [-5.888, 9.372, -12.414], [-2.272, 2.225, -12.441], [-0.131, 5.276, -12.371], [0.196, 2.732, -11.711], [2.379, 5.81, -11.711], [-5.544, 6.835, -11.687], [-3.372, 9.888, -11.571], [-2.815, 4.792, -11.44], [-0.538, 7.93, -11.354], [-1.703, 6.353, -9.826], [-1.799, 2.911, -9.622], [0.177, 4.808, -9.57], [-1.589, 9.814, -9.398], [-5.75, 9.773, -9.469], [-6.551, 7.721, -7.703], [-2.349, 7.638, -7.726], [-4.312, 11.924, -7.846], [-4.637, 5.884, -7.76], [-2.041, 1.493, -7.45], [0.02, 6.319, -7.358], [-2.16, 9.162, -5.399], [-4.319, 4.581, -5.399], [-6.478, 9.162, -5.399], [-4.319, 10.689, -5.399], [-2.16, 3.054, -5.399], [0.0, 4.581, -5.399], [-4.319, 6.108, -3.239], [-2.16, 7.635, -3.239], [-8.638, 6.108, -3.239], [-6.478, 7.635, -3.239], [0.0, 6.108, -3.239], [-2.16, 1.527, -3.239], [-2.16, 9.162, -1.08], [-4.319, 4.581, -1.08], [-6.478, 9.162, -1.08], [-4.319, 10.689, -1.08], [-2.16, 3.054, -1.08], [0.0, 4.581, -1.08], [-4.319, 6.108, 1.08], [-2.16, 7.635, 1.08], [-8.638, 6.108, 1.08], [-6.478, 7.635, 1.08], [0.0, 6.108, 1.08], [-2.16, 1.527, 1.08], [-2.16, 9.162, 3.239], [-4.319, 4.581, 3.239], [-6.478, 9.162, 3.239], [-4.319, 10.689, 3.239], [-2.16, 3.054, 3.239], [0.0, 4.581, 3.239], [-4.319, 6.108, 5.399], [-2.16, 7.635, 5.399], [-8.638, 6.108, 5.399], [-6.478, 7.635, 5.399], [0.0, 6.108, 5.399], [-2.16, 1.527, 5.399], [2.186, 3.163, 7.451], [-2.132, 9.19, 7.534], [-0.09, 4.454, 7.494], [-4.27, 10.745, 7.579], [-2.265, 2.933, 7.611], [-4.321, 4.623, 7.641], [0.106, 0.188, 9.667], [-2.065, 7.583, 9.607], [-4.38, 6.341, 9.682], [-6.44, 7.986, 9.75], [1.996, 7.422, 9.707], [-0.118, 5.796, 9.732], [-3.226, 10.833, 11.725], [-2.938, 2.735, 11.91], [-1.685, 8.559, 12.054], [-6.659, 7.113, 12.177], [-0.84, 4.657, 12.115], [-5.822, 10.104, 12.151], [-4.029, 6.599, 12.464], [-0.272, 2.046, 12.446], [-2.178, 5.778, 14.152], [0.721, 3.747, 14.21], [-2.905, 10.854, 14.352], [-0.026, 8.822, 14.374], [2.876, 6.894, 14.357], [-5.036, 7.822, 14.451], [0.376, 6.309, 14.6], [-4.717, 5.221, 14.594], [-7.517, 7.3, 14.73], [-2.538, 8.346, 14.821], [-1.832, 3.267, 14.817], [-5.394, 10.401, 14.872], [-1.066, 7.266, 16.323], [-6.106, 6.233, 16.349], [-0.337, 2.221, 16.344], [1.739, 5.303, 16.371], [-3.308, 4.274, 16.353], [-3.958, 9.351, 16.47], [-6.486, 8.824, 16.986], [-3.591, 6.789, 17.0], [-0.751, 4.75, 16.975], [-4.332, 11.904, 17.001], [1.431, 7.818, 16.975], [-1.46, 9.816, 17.013], [0.712, 3.728, 18.944], [-5.058, 7.802, 18.963], [-2.174, 5.764, 18.955], [2.861, 6.788, 18.948], [-2.89, 10.862, 18.962], [-0.01, 8.818, 18.951], [0.343, 6.275, 18.947], [-5.408, 10.355, 18.945], [-2.528, 8.302, 18.964], [-1.814, 3.228, 18.952], [-7.565, 7.286, 18.956], [-4.689, 5.26, 18.958], [1.78, 5.254, 20.941], [-3.975, 9.331, 20.947], [-1.09, 7.287, 20.952], [-0.374, 2.205, 20.942], [-6.134, 6.277, 20.951], [-3.248, 4.237, 20.949], [-0.733, 4.745, 21.502], [-6.495, 8.82, 21.501], [-3.612, 6.782, 21.502], [1.428, 7.798, 21.508], [-4.339, 11.874, 21.501], [-1.453, 9.837, 21.499], [0.703, 3.726, 23.118], [-5.058, 7.8, 23.109], [-2.174, 5.762, 23.115], [2.863, 6.778, 23.121], [-2.896, 10.856, 23.11], [-0.01, 8.821, 23.115], [-1.806, 3.22, 23.656], [-7.577, 7.294, 23.651], [-4.693, 5.258, 23.646], [0.339, 6.268, 23.654], [-5.42, 10.343, 23.658], [-2.531, 8.308, 23.637]]}}, {"contact_face": "(010)", "contact_strains_percent": [-1.1, -5.7], "area_angstrom2": 105.5, "formula": "As58In57Si90Ti54", "electron_barrier_eV": -0.4, "hole_barrier_eV": 0.65, "interface_energy_J_per_m2": 0.78, "rough_electron_barriers_at_the_semiconductors_upper_and_lower_faces_from_the_field_in_its_middle_eV": [-0.34, -0.46], "k_mesh": [4, 4, 1], "largest_force_eV_per_angstrom": 0.037, "relaxation_settled": true, "thickest_mixed_layer_angstrom": 0.0, "contact_atoms": 144, "contact_atoms_over_3.6_angstrom_from_the_semiconductors": 100, "structure_from_the_learned_potential": {"lattice_angstrom": [[8.638, 6.108, 0.0], [-8.638, 6.108, 0.0], [6.394, 0.039, 49.41]], "species": ["Si", "Si", "Si", "Si", "Si", "Si", "Si", "Si", "Si", "Si", "Si", "Si", "Si", "Si", "Si", "Si", "Si", "Si", "Ti", "Ti", "Ti", "Ti", "Ti", "Ti", "Ti", "Ti", "Ti", "As", "As", "As", "As", "As", "As", "In", "In", "In", "In", "In", "In", "In", "In", "As", "As", "As", "As", "As", "In", "In", "As", "As", "In", "In", "As", "In", "In", "In", "As", "In", "As", "As", "In", "As", "In", "As", "In", "As", "In", "As", "In", "As", "In", "As", "In", "As", "In", "As", "In", "As", "In", "As", "In", "As", "In", "As", "In", "As", "In", "As", "In", "As", "In", "As", "In", "As", "In", "As", "In", "As", "In", "As", "In", "As", "In", "As", "In", "As", "In", "As", "As", "As", "As", "In", "In", "In", "In", "As", "In", "In", "In", "In", "As", "As", "As", "As", "As", "As", "As", "In", "In", "In", "In", "In", "In", "In", "In", "In", "As", "As", "As", "As", "As", "As", "Ti", "Ti", "Ti", "Ti", "Ti", "Ti", "Ti", "Ti", "Ti", "Si", "Si", "Si", "Si", "Si", "Si", "Si", "Si", "Si", "Si", "Si", "Si", "Si", "Si", "Si", "Si", "Si", "Si", "Ti", "Ti", "Ti", "Ti", "Ti", "Ti", "Ti", "Ti", "Ti", "Si", "Si", "Si", "Si", "Si", "Si", "Si", "Si", "Si", "Si", "Si", "Si", "Si", "Si", "Si", "Si", "Si", "Si", "Ti", "Ti", "Ti", "Ti", "Ti", "Ti", "Ti", "Ti", "Ti", "Si", "Si", "Si", "Si", "Si", "Si", "Si", "Si", "Si", "Si", "Si", "Si", "Si", "Si", "Si", "Si", "Si", "Si", "Ti", "Ti", "Ti", "Ti", "Ti", "Ti", "Ti", "Ti", "Ti", "Si", "Si", "Si", "Si", "Si", "Si", "Si", "Si", "Si", "Si", "Si", "Si", "Si", "Si", "Si", "Si", "Si", "Si", "Ti", "Ti", "Ti", "Ti", "Ti", "Ti", "Ti", "Ti", "Ti"], "cartesian_positions_angstrom": [[-1.957, 5.262, -17.718], [-1.017, 10.022, -17.678], [2.831, 4.571, -17.677], [3.788, 9.326, -17.679], [-6.753, 5.938, -17.673], [0.92, 7.307, -17.674], [5.719, 6.617, -17.66], [0.443, 4.934, -17.664], [-0.042, 2.55, -17.646], [-3.88, 7.97, -17.646], [-4.355, 5.589, -17.656], [2.357, 2.199, -17.634], [1.4, 9.678, -17.63], [-1.488, 7.647, -17.635], [3.303, 6.952, -17.632], [-2.441, 2.883, -17.611], [5.231, 4.235, -17.606], [8.116, 6.289, -17.598], [-0.055, 8.698, -15.747], [4.701, 7.95, -15.731], [-0.962, 4.042, -15.702], [-2.915, 6.509, -15.707], [6.674, 5.254, -15.682], [-5.759, 4.626, -15.686], [1.859, 5.878, -15.686], [3.716, 3.223, -15.653], [1.004, 1.174, -15.642], [-0.49, 6.414, -14.589], [1.32, 3.547, -14.574], [-5.22, 6.949, -14.541], [4.286, 5.604, -14.502], [-3.339, 4.14, -14.479], [0.401, 10.982, -14.453], [-1.534, 1.723, -14.103], [2.334, 8.435, -14.027], [-2.432, 8.977, -13.97], [2.015, 1.981, -12.429], [-4.069, 5.691, -12.257], [-0.119, 6.259, -11.899], [0.261, 11.969, -11.857], [4.358, 6.029, -11.837], [-2.352, 7.682, -11.688], [2.184, 7.53, -11.618], [6.649, 7.329, -11.614], [-4.323, 4.57, -9.841], [-0.022, 4.596, -9.831], [2.17, 3.074, -9.801], [-2.145, 3.05, -9.707], [4.319, 4.582, -9.657], [0.032, 10.58, -9.65], [2.203, 9.144, -9.563], [-2.207, 9.165, -9.532], [2.157, 1.547, -7.627], [-4.343, 6.091, -7.598], [0.013, 6.057, -7.583], [0.014, 12.222, -7.554], [-2.142, 1.537, -7.556], [4.346, 6.126, -7.515], [-2.153, 7.559, -7.492], [2.169, 7.58, -7.492], [-2.16, 9.162, -5.399], [-4.319, 4.581, -5.399], [2.16, 3.054, -5.399], [0.0, 10.689, -5.399], [2.16, 9.162, -5.399], [0.0, 4.581, -5.399], [-2.16, 3.054, -5.399], [4.319, 4.581, -5.399], [-8.638, 6.108, -3.239], [-2.16, 7.635, -3.239], [4.319, 6.108, -3.239], [2.16, 1.527, -3.239], [-4.319, 6.108, -3.239], [2.16, 7.635, -3.239], [0.0, 6.108, -3.239], [-2.16, 1.527, -3.239], [2.16, 3.054, -1.08], [0.0, 10.689, -1.08], [-2.16, 3.054, -1.08], [4.319, 4.581, -1.08], [-2.16, 9.162, -1.08], [-4.319, 4.581, -1.08], [2.16, 9.162, -1.08], [0.0, 4.581, -1.08], [4.319, 6.108, 1.08], [-6.478, 7.635, 1.08], [0.0, 6.108, 1.08], [-2.16, 1.527, 1.08], [-8.638, 6.108, 1.08], [-2.16, 7.635, 1.08], [-4.319, 6.108, 1.08], [2.16, 7.635, 1.08], [-2.16, 3.054, 3.239], [4.319, 4.581, 3.239], [2.16, 9.162, 3.239], [0.0, 4.581, 3.239], [2.16, 3.054, 3.239], [0.0, 10.689, 3.239], [-2.16, 9.162, 3.239], [-4.319, 4.581, 3.239], [0.0, 6.108, 5.399], [-2.16, 1.527, 5.399], [-4.319, 6.108, 5.399], [2.16, 7.635, 5.399], [4.319, 6.108, 5.399], [-6.478, 7.635, 5.399], [0.0, 0.0, 5.399], [-2.16, 7.635, 5.399], [0.014, 4.501, 7.449], [-4.321, 4.561, 7.532], [-0.016, 10.656, 7.535], [-2.178, 3.041, 7.557], [2.158, 9.151, 7.562], [-2.185, 9.144, 7.595], [2.196, 3.02, 7.594], [4.317, 4.6, 7.617], [0.007, 6.091, 9.49], [8.585, 6.133, 9.616], [-4.309, 6.125, 9.624], [4.344, 6.14, 9.781], [2.133, 7.65, 9.764], [-6.482, 7.573, 9.767], [-2.164, 1.58, 9.775], [-2.14, 7.607, 9.804], [0.086, 4.337, 11.483], [-4.395, 4.531, 11.727], [-0.176, 10.754, 11.793], [1.991, 9.227, 11.949], [-2.198, 3.095, 11.965], [2.296, 2.85, 12.032], [-2.075, 8.88, 12.193], [4.347, 4.761, 12.295], [0.615, 6.321, 13.034], [3.389, 6.833, 14.08], [8.324, 5.914, 14.099], [-4.226, 5.393, 14.174], [-1.424, 7.377, 14.61], [-6.139, 7.838, 14.615], [-2.28, 2.587, 14.646], [1.62, 9.417, 14.776], [5.397, 4.08, 14.819], [0.623, 4.558, 15.151], [0.126, 2.207, 15.862], [2.995, 4.183, 15.864], [-1.766, 4.966, 15.869], [-3.729, 7.771, 15.871], [-0.86, 9.632, 15.875], [5.852, 6.379, 15.871], [0.984, 7.008, 15.874], [3.966, 9.035, 15.902], [-6.602, 5.61, 15.941], [4.422, 5.308, 17.8], [2.51, 8.0, 17.812], [-3.243, 3.949, 17.813], [-1.328, 1.216, 17.813], [-5.164, 6.647, 17.819], [0.585, 10.714, 17.821], [-2.292, 8.697, 17.837], [-2.775, 6.328, 17.841], [1.553, 3.23, 17.838], [-0.381, 5.977, 17.842], [6.83, 4.967, 17.842], [2.034, 5.629, 17.844], [4.903, 7.678, 17.864], [1.066, 0.862, 17.873], [-0.848, 3.589, 17.868], [-5.635, 4.274, 17.885], [0.1, 8.346, 17.887], [3.949, 2.92, 17.887], [-4.196, 5.3, 19.878], [1.546, 9.356, 19.883], [-1.336, 7.327, 19.885], [2.51, 1.896, 19.886], [8.262, 5.968, 19.877], [5.389, 3.947, 19.873], [0.594, 4.608, 19.855], [-2.283, 2.583, 19.877], [3.463, 6.648, 19.873], [-3.731, 7.677, 20.537], [-6.607, 5.627, 20.529], [-0.854, 9.705, 20.532], [2.987, 4.276, 20.531], [0.11, 2.237, 20.538], [5.864, 6.319, 20.527], [1.067, 6.984, 20.533], [-1.804, 4.953, 20.532], [3.95, 9.027, 20.529], [-5.17, 6.652, 22.116], [0.588, 10.725, 22.115], [-2.291, 8.693, 22.12], [1.548, 3.261, 22.118], [-1.333, 1.224, 22.118], [4.427, 5.299, 22.113], [-0.37, 5.972, 22.12], [-3.249, 3.939, 22.114], [2.509, 8.009, 22.112], [3.947, 2.922, 22.803], [1.068, 0.885, 22.802], [6.827, 4.959, 22.804], [2.029, 5.635, 22.805], [-0.85, 3.598, 22.804], [4.908, 7.672, 22.804], [0.11, 8.349, 22.801], [-2.77, 6.314, 22.802], [-5.649, 4.277, 22.801], [2.51, 1.902, 24.781], [8.269, 5.975, 24.781], [5.389, 3.939, 24.78], [0.59, 4.617, 24.782], [-2.289, 2.582, 24.782], [3.47, 6.653, 24.781], [-1.329, 7.332, 24.779], [-4.208, 5.296, 24.778], [1.55, 9.368, 24.779], [-3.728, 7.672, 24.82], [-6.607, 5.636, 24.82], [-0.848, 9.708, 24.82], [2.99, 4.279, 24.824], [0.111, 2.243, 24.824], [5.87, 6.316, 24.824], [1.071, 6.994, 24.821], [-1.809, 4.958, 24.821], [3.95, 9.03, 24.821], [-5.167, 6.652, 26.799], [0.593, 10.724, 26.799], [-2.288, 8.688, 26.798], [1.551, 3.259, 26.803], [-1.328, 1.225, 26.802], [4.43, 5.296, 26.802], [-0.371, 5.975, 26.8], [-3.249, 3.942, 26.8], [2.511, 8.012, 26.798], [3.95, 2.916, 27.495], [1.073, 0.884, 27.493], [6.83, 4.956, 27.487], [2.028, 5.637, 27.488], [-0.853, 3.602, 27.493], [4.908, 7.677, 27.494], [0.11, 8.351, 27.488], [-2.772, 6.316, 27.496], [-5.649, 4.279, 27.497], [2.513, 1.895, 29.083], [8.27, 5.974, 29.069], [5.392, 3.941, 29.07], [0.589, 4.622, 29.071], [-2.296, 2.597, 29.082], [3.467, 6.656, 29.07], [-1.328, 7.337, 29.071], [-4.21, 5.302, 29.082], [1.545, 9.369, 29.075], [2.99, 4.272, 29.715], [0.108, 2.245, 29.722], [5.872, 6.325, 29.711], [1.072, 6.997, 29.727], [-1.808, 4.972, 29.733], [3.936, 9.032, 29.732], [-0.852, 9.704, 29.727], [-3.72, 7.677, 29.743], [-6.611, 5.629, 29.732]]}, "structure_relaxed_in_r2scan": {"lattice_angstrom": [[8.638, 6.108, 0.0], [-8.638, 6.108, 0.0], [6.399, 0.043, 49.408]], "species": ["Si", "Si", "Si", "Si", "Si", "Si", "Si", "Si", "Si", "Si", "Si", "Si", "Si", "Si", "Si", "Si", "Si", "Si", "Ti", "Ti", "Ti", "Ti", "Ti", "Ti", "Ti", "Ti", "Ti", "As", "As", "As", "As", "As", "As", "In", "In", "In", "In", "In", "In", "In", "In", "As", "As", "As", "As", "As", "In", "In", "As", "As", "In", "In", "As", "In", "In", "In", "As", "In", "As", "As", "In", "As", "In", "As", "In", "As", "In", "As", "In", "As", "In", "As", "In", "As", "In", "As", "In", "As", "In", "As", "In", "As", "In", "As", "In", "As", "In", "As", "In", "As", "In", "As", "In", "As", "In", "As", "In", "As", "In", "As", "In", "As", "In", "As", "In", "As", "In", "As", "As", "As", "As", "In", "In", "In", "In", "As", "In", "In", "In", "In", "As", "As", "As", "As", "As", "As", "As", "In", "In", "In", "In", "In", "In", "In", "In", "In", "As", "As", "As", "As", "As", "As", "Ti", "Ti", "Ti", "Ti", "Ti", "Ti", "Ti", "Ti", "Ti", "Si", "Si", "Si", "Si", "Si", "Si", "Si", "Si", "Si", "Si", "Si", "Si", "Si", "Si", "Si", "Si", "Si", "Si", "Ti", "Ti", "Ti", "Ti", "Ti", "Ti", "Ti", "Ti", "Ti", "Si", "Si", "Si", "Si", "Si", "Si", "Si", "Si", "Si", "Si", "Si", "Si", "Si", "Si", "Si", "Si", "Si", "Si", "Ti", "Ti", "Ti", "Ti", "Ti", "Ti", "Ti", "Ti", "Ti", "Si", "Si", "Si", "Si", "Si", "Si", "Si", "Si", "Si", "Si", "Si", "Si", "Si", "Si", "Si", "Si", "Si", "Si", "Ti", "Ti", "Ti", "Ti", "Ti", "Ti", "Ti", "Ti", "Ti", "Si", "Si", "Si", "Si", "Si", "Si", "Si", "Si", "Si", "Si", "Si", "Si", "Si", "Si", "Si", "Si", "Si", "Si", "Ti", "Ti", "Ti", "Ti", "Ti", "Ti", "Ti", "Ti", "Ti"], "cartesian_positions_angstrom": [[-1.967, 5.249, -17.733], [-1.028, 10.005, -17.694], [2.821, 4.563, -17.683], [3.778, 9.319, -17.684], [-6.758, 5.93, -17.686], [0.92, 7.292, -17.693], [5.716, 6.609, -17.678], [0.436, 4.919, -17.674], [-0.054, 2.539, -17.664], [-3.888, 7.963, -17.653], [-4.36, 5.583, -17.665], [2.347, 2.191, -17.643], [1.393, 9.671, -17.638], [-1.495, 7.626, -17.659], [3.3, 6.941, -17.638], [-2.455, 2.874, -17.636], [5.22, 4.228, -17.609], [8.116, 6.275, -17.619], [-0.073, 8.664, -15.77], [4.705, 7.943, -15.741], [-0.991, 4.012, -15.722], [-2.912, 6.494, -15.729], [6.694, 5.251, -15.69], [-5.761, 4.636, -15.693], [1.84, 5.858, -15.687], [3.692, 3.218, -15.646], [0.999, 1.165, -15.655], [-0.514, 6.401, -14.57], [1.246, 3.511, -14.569], [-5.203, 6.963, -14.536], [4.294, 5.596, -14.494], [-3.328, 4.1, -14.476], [0.408, 10.95, -14.498], [-1.565, 1.72, -14.057], [2.3, 8.444, -14.071], [-2.428, 8.957, -13.992], [2.02, 1.97, -12.433], [-4.015, 5.643, -12.284], [-0.144, 6.312, -11.881], [0.266, 11.989, -11.909], [4.32, 6.067, -11.838], [-2.381, 7.708, -11.68], [2.159, 7.571, -11.641], [6.629, 7.303, -11.572], [-4.314, 4.582, -9.811], [0.006, 4.596, -9.832], [2.217, 3.074, -9.839], [-2.129, 3.064, -9.71], [4.325, 4.616, -9.643], [0.038, 10.603, -9.67], [2.204, 9.152, -9.568], [-2.198, 9.197, -9.54], [2.158, 1.566, -7.63], [-4.343, 6.107, -7.595], [0.003, 6.052, -7.602], [0.024, 12.224, -7.568], [-2.132, 1.548, -7.546], [4.35, 6.146, -7.516], [-2.152, 7.578, -7.494], [2.159, 7.585, -7.487], [-2.16, 9.162, -5.399], [-4.319, 4.581, -5.399], [2.16, 3.054, -5.399], [0.0, 10.689, -5.399], [2.16, 9.162, -5.399], [0.0, 4.581, -5.399], [-2.16, 3.054, -5.399], [4.319, 4.581, -5.399], [-8.638, 6.108, -3.239], [-2.16, 7.635, -3.239], [4.319, 6.108, -3.239], [2.16, 1.527, -3.239], [-4.319, 6.108, -3.239], [2.16, 7.635, -3.239], [0.0, 6.108, -3.239], [-2.16, 1.527, -3.239], [2.16, 3.054, -1.08], [0.0, 10.689, -1.08], [-2.16, 3.054, -1.08], [4.319, 4.581, -1.08], [-2.16, 9.162, -1.08], [-4.319, 4.581, -1.08], [2.16, 9.162, -1.08], [0.0, 4.581, -1.08], [4.319, 6.108, 1.08], [-6.478, 7.635, 1.08], [0.0, 6.108, 1.08], [-2.16, 1.527, 1.08], [-8.638, 6.108, 1.08], [-2.16, 7.635, 1.08], [-4.319, 6.108, 1.08], [2.16, 7.635, 1.08], [-2.16, 3.054, 3.239], [4.319, 4.581, 3.239], [2.16, 9.162, 3.239], [0.0, 4.581, 3.239], [2.16, 3.054, 3.239], [0.0, 10.689, 3.239], [-2.16, 9.162, 3.239], [-4.319, 4.581, 3.239], [0.0, 6.108, 5.399], [-2.16, 1.527, 5.399], [-4.319, 6.108, 5.399], [2.16, 7.635, 5.399], [4.319, 6.108, 5.399], [-6.478, 7.635, 5.399], [0.0, 0.0, 5.399], [-2.16, 7.635, 5.399], [0.019, 4.495, 7.435], [-4.326, 4.568, 7.532], [-0.006, 10.671, 7.537], [-2.18, 3.044, 7.571], [2.158, 9.144, 7.58], [-2.178, 9.157, 7.588], [2.204, 3.019, 7.6], [4.318, 4.61, 7.605], [0.028, 6.071, 9.497], [8.594, 6.144, 9.642], [-4.311, 6.147, 9.634], [4.359, 6.108, 9.818], [2.153, 7.64, 9.769], [-6.484, 7.614, 9.786], [-2.166, 1.585, 9.773], [-2.116, 7.601, 9.752], [0.049, 4.336, 11.505], [-4.385, 4.577, 11.749], [-0.127, 10.762, 11.808], [2.03, 9.23, 11.98], [-2.222, 3.1, 11.98], [2.254, 2.888, 12.1], [-2.087, 8.931, 12.116], [4.346, 4.732, 12.31], [0.653, 6.375, 13.002], [3.375, 6.816, 14.107], [8.335, 5.881, 14.137], [-4.244, 5.427, 14.198], [-1.477, 7.361, 14.597], [-6.132, 7.792, 14.629], [-2.299, 2.602, 14.655], [1.616, 9.386, 14.794], [5.384, 4.109, 14.868], [0.652, 4.578, 15.104], [0.124, 2.222, 15.86], [2.99, 4.175, 15.891], [-1.756, 4.96, 15.868], [-3.731, 7.789, 15.904], [-0.854, 9.614, 15.901], [5.858, 6.384, 15.89], [0.952, 6.99, 15.907], [3.946, 9.053, 15.921], [-6.57, 5.591, 15.969], [4.427, 5.309, 17.829], [2.497, 8.003, 17.836], [-3.241, 3.945, 17.834], [-1.331, 1.219, 17.828], [-5.165, 6.654, 17.85], [0.59, 10.704, 17.852], [-2.295, 8.698, 17.865], [-2.777, 6.328, 17.858], [1.55, 3.232, 17.857], [-0.387, 5.972, 17.868], [6.836, 4.963, 17.864], [2.034, 5.631, 17.87], [4.892, 7.676, 17.878], [1.061, 0.86, 17.877], [-0.85, 3.587, 17.882], [-5.632, 4.274, 17.922], [0.093, 8.342, 17.911], [3.946, 2.922, 17.911], [-4.2, 5.297, 19.899], [1.547, 9.36, 19.912], [-1.339, 7.328, 19.908], [2.505, 1.898, 19.911], [8.263, 5.971, 19.891], [5.387, 3.946, 19.9], [0.59, 4.607, 19.884], [-2.284, 2.583, 19.896], [3.464, 6.652, 19.888], [-3.733, 7.675, 20.558], [-6.609, 5.629, 20.548], [-0.855, 9.706, 20.555], [2.987, 4.276, 20.554], [0.108, 2.238, 20.559], [5.865, 6.317, 20.547], [1.066, 6.984, 20.551], [-1.805, 4.95, 20.552], [3.951, 9.026, 20.551], [-5.172, 6.651, 22.113], [0.588, 10.723, 22.111], [-2.292, 8.688, 22.116], [1.548, 3.259, 22.115], [-1.333, 1.22, 22.112], [4.427, 5.297, 22.109], [-0.371, 5.97, 22.114], [-3.249, 3.936, 22.11], [2.509, 8.007, 22.106], [3.947, 2.92, 22.799], [1.067, 0.882, 22.798], [6.825, 4.956, 22.799], [2.029, 5.633, 22.798], [-0.852, 3.596, 22.8], [4.908, 7.669, 22.8], [0.109, 8.346, 22.797], [-2.771, 6.311, 22.798], [-5.65, 4.275, 22.796], [2.508, 1.9, 24.786], [8.266, 5.972, 24.785], [5.387, 3.937, 24.786], [0.588, 4.615, 24.787], [-2.291, 2.578, 24.787], [3.468, 6.651, 24.787], [-1.331, 7.329, 24.785], [-4.211, 5.293, 24.784], [1.549, 9.366, 24.783], [-3.731, 7.669, 24.822], [-6.61, 5.632, 24.821], [-0.851, 9.704, 24.821], [2.987, 4.276, 24.823], [0.108, 2.239, 24.825], [5.867, 6.312, 24.823], [1.068, 6.99, 24.821], [-1.812, 4.954, 24.822], [3.948, 9.027, 24.821], [-5.17, 6.651, 26.808], [0.59, 10.722, 26.806], [-2.292, 8.686, 26.808], [1.548, 3.256, 26.81], [-1.331, 1.222, 26.812], [4.427, 5.293, 26.812], [-0.372, 5.973, 26.809], [-3.251, 3.937, 26.808], [2.508, 8.009, 26.808], [3.948, 2.915, 27.499], [1.071, 0.881, 27.496], [6.828, 4.952, 27.492], [2.027, 5.634, 27.493], [-0.853, 3.598, 27.497], [4.907, 7.672, 27.495], [0.108, 8.348, 27.493], [-2.772, 6.312, 27.498], [-5.651, 4.276, 27.496], [2.51, 1.893, 29.061], [8.27, 5.968, 29.05], [5.39, 3.934, 29.054], [0.588, 4.616, 29.053], [-2.295, 2.585, 29.058], [3.467, 6.652, 29.051], [-1.329, 7.328, 29.052], [-4.212, 5.294, 29.055], [1.545, 9.365, 29.053], [2.988, 4.271, 29.694], [0.107, 2.238, 29.708], [5.871, 6.316, 29.688], [1.069, 6.993, 29.711], [-1.812, 4.96, 29.708], [3.937, 9.029, 29.715], [-0.85, 9.7, 29.709], [-3.724, 7.666, 29.722], [-6.608, 5.628, 29.714]]}}], "notes_on_the_results": {"notes": ["in cells 1 and 2 the two interfaces together are rich in the semiconductor's anions, as the search could choose among a face's endings and add atoms; a real contact with fewer to draw on could have another barrier", "at electron barriers under 0.11 eV the Fermi level is inside r²SCAN's own conduction band, whose electrons may hold the barrier up", "in 1 of its 3 cells the two crystals have mixed, so the interface isn't abrupt: the barrier there is that of the mixed layer found, and not of the contact's own crystal and face, and the interface energy includes the heat of that reaction, as far as this thin cell and short search let it go", "the search could add or remove atoms at the chemical potentials given, as if from a reservoir, and the interface energy includes what that gained; had the two crystals been their only source, with pure elements left over, the same cells would give 1.42 J/m², or less if those elements reacted in turn"]}, "run_times": ["structure search with the learned potential PET-MAD, 3 runs (151 to 259 atoms): 1,197 to 1,499 s each on 16 vCPUs (AMD EPYC).", "r²SCAN relaxation in our DFT code, 2 runs (151 to 171 atoms): 244 to 249 s each on 16 vCPUs (AMD EPYC, Intel Xeon).", "r²SCAN single point in our DFT code (171 atoms): 304 s on 60 vCPUs (AMD EPYC).", "r²SCAN single point in our DFT code, 2 runs (151 to 259 atoms): 257 to 466 s each on 60 vCPUs (AMD EPYC).", "r²SCAN relaxation in our DFT code (259 atoms): 869 s on 60 vCPUs (Intel Xeon)."]}